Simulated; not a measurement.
{"formula": "Ce3Ga3Ge2O10S3", "space_group": "C2", "property": "relaxed structure and ground state", "method": {"name": "PBE+D3", "program": "dft", "in_general": "The crystal is relaxed with density functional theory in a plane-wave PAW code, using PBE+D3, with spin. That is PBE, a GGA functional, with the D3(BJ) correction for dispersion forces. DFT starts from a learned potential's guess (PET-MAD or PET-OMat) where that lies near the starting structure, and from the starting structure too where the guess goes far. A few collinear magnetic orders are tried wherever a moment survives, and the relaxation keeps the starting symmetry unless such an order lowers it. All this is at 0 K, for perfectly ordered crystals, without zero-point energy, spin–orbit coupling or a Hubbard U.", "caveats": ["The ground state's runs didn't search the filling of the open d or f shell, so a state of lower energy, perhaps with a gap, may have been missed.", "The starting structure is from Yan et al., Dalton Transactions, 2025, doi:10.1039/d5dt01100k."]}, "notes": ["Ce's 4f electrons are in the valence. Functionals often place such levels poorly, and we haven't tested PBE+D3 on them."], "structure": {"cell": {"a": 22.95, "b": 10.132, "c": 14.78, "beta": 130.05}, "sites": [["Ce", "4c", 0.0088, 0, 0.3842], ["Ce", "4c", 0.0149, 0.0047, 0.8899], ["Ce", "4c", 0.1765, 0.4472, 0.0527], ["Ce", "4c", 0.1787, 0.4246, 0.5532], ["Ce", "4c", 0.1884, 0.4677, 0.3137], ["Ce", "4c", 0.1947, 0.4699, 0.8204], ["Ga", "2a", 0, 0.4398, 0], ["Ga", "2b", 0, 0.4446, 0.5], ["Ga", "4c", 0.0002, 0.4425, 0.7477], ["Ga", "4c", 0.0941, 0.7302, 0.0964], ["Ga", "4c", 0.0943, 0.7303, 0.3461], ["Ga", "4c", 0.0964, 0.7287, 0.5956], ["Ga", "4c", 0.0962, 0.7289, 0.8438], ["Ge", "4c", 0.1657, 0.1316, 0.4195], ["Ge", "4c", 0.1665, 0.1364, 0.6602], ["Ge", "4c", 0.1668, 0.1347, 0.1632], ["Ge", "4c", 0.1669, 0.1388, 0.9238], ["O", "2a", 0, 0.8161, 0], ["O", "2b", 0, 0.8095, 0.5], ["O", "4c", 0.0015, 0.8126, 0.7502], ["O", "4c", 0.078, 0.0543, 0.3142], ["O", "4c", 0.0789, 0.0613, 0.1013], ["O", "4c", 0.0799, 0.0568, 0.5931], ["O", "4c", 0.0803, 0.0634, 0.81], ["O", "4c", 0.0874, 0.5456, 0.0912], ["O", "4c", 0.0888, 0.5452, 0.3408], ["O", "4c", 0.0888, 0.545, 0.834], ["O", "4c", 0.0898, 0.5445, 0.5882], ["O", "4c", 0.1661, 0.1017, 0.0423], ["O", "4c", 0.1695, 0.2986, 0.3924], ["O", "4c", 0.1706, 0.1638, 0.5442], ["O", "4c", 0.1711, 0.3056, 0.1816], ["O", "4c", 0.173, 0.3032, 0.6969], ["O", "4c", 0.1737, 0.3088, 0.9143], ["O", "4c", 0.247, 0.0351, 0.4819], ["O", "4c", 0.2475, 0.0407, 0.7607], ["O", "4c", 0.2493, 0.0452, 0.2724], ["O", "4c", 0.2489, 0.0489, 0.9786], ["S", "4c", 0.0087, 0.3131, 0.3849], ["S", "4c", 0.0123, 0.315, 0.886], ["S", "4c", 0.1541, 0.8142, 0.529], ["S", "4c", 0.157, 0.7925, 0.0325], ["S", "4c", 0.162, 0.7825, 0.2884], ["S", "4c", 0.166, 0.7815, 0.7899]], "relaxed_in": "PBE+D3", "starting_structure": "a measured one, from a paper's table", "before_relaxation": {"space_group": "P-62c", "cell": {"a": 10.099, "c": 7.474}, "sites": [["Ce", "6h", 0.0232, 0.3805, 0.25], ["Ga", "6g", 0.8097, 0, 0], ["Ge", "4f", "1/3", "2/3", 0.0131], ["O", "2c", "1/3", "2/3", 0.25], ["O", "6g", 0.177, 0, 0], ["O", "12i", 0.1599, 0.5038, 0.5337], ["S", "6h", 0.014, 0.6902, 0.25]]}}, "values": {"volume_Å3_per_atom": 15.66, "density_g_per_cm3": 5.21, "formation_energy_eV_per_atom": -2.119, "band_gap_eV": 0.08, "least_direct_gap_eV": 0.08, "magnetic_order": "ferrimagnetic", "net_spin_moment_μB_per_formula_unit": 1.98, "largest_atomic_spin_moment_μB": 0.92}, "notes_on_the_results": {"notes": ["Relaxed Ce₃Ga₃Ge₂O₁₀S₃: space group C2, 84 atoms in the primitive cell, 15.66 Å³ per atom, 5.21 g/cm³", "The crystal began in space group P-62c with 42 atoms in the primitive cell, and lost some of that symmetry.", "Neighbours: Ce1, Ce3 and Ce5 have 6 O at 2.26 to 2.68 Å and 2 S at 3.17 to 3.24 Å [more O from 3.18 Å]. Ce2, Ce4 and Ce6 have 7 O at 2.29 to 2.83 Å and 2 S at 3.14 to 3.29 Å [more S from 3.84 Å]. Ga1, Ga2, Ga3, Ga4, Ga5, Ga6 and Ga7 have 2 O at 1.87 to 1.88 Å (110 to 115° apart) and 2 S at 2.25 to 2.28 Å [GaO₂S₂ tetrahedron, angles 104 to 115°]. Ge1, Ge2, Ge3 and Ge4 have 4 O at 1.74 to 1.81 Å [GeO₄, with angles of 95 to 118°]. O1, O2, O3, O8, O9, O10 and O11 have 2 Ga at 1.87 to 1.88 Å (125 to 128° apart) and 2 Ce at 2.64 to 2.74 Å. O4, O5, O6, O7, O15, O16, O17, O18, O19, O20 and O21 have 1 Ge at 1.74 to 1.76 Å and 2 Ce at 2.29 to 2.53 Å. O12 has 2 Ge at 1.80 and 1.81 Å (157° apart) and 2 Ce at 2.79 and 2.83 Å. O13 has 1 Ge at 1.75 Å and 2 Ce at 2.26 and 2.58 Å. O14 has 2 Ge at 1.80 Å (160° apart) and 1 Ce at 2.65 Å. S1, S2, S3, S4, S5 and S6 have 2 Ga at 2.25 to 2.28 Å (107 to 112° apart) and 2 Ce at 3.14 to 3.29 Å. The shortest Ga–Ga distance is 3.31 Å, Ce–Ge 3.42 Å, Ge–Ge 3.54 Å, Ce–Ga 3.60 Å and Ce–Ce 3.69 Å.", "Formation energy: −2.119 eV per atom, from fcc Ce (space group Fm-3m), α-Ga (space group Cmce), Ge (space group Fd-3m), O₂ molecules and orthorhombic S₈ (space group Fddd).", "Magnetism: undecided, since the runs disagree on how the lowest states rank. One has opposed spins and no net moment, and the results here are for another, which is ferrimagnetic, with a net moment of 1.98 μB per formula unit (μ₀M = 0.070 T). Spins are parallel out to 3.69 Å, and opposed in all of the Ce1–Ce2 pairs at 3.73 Å and in none of the Ce2–Ce2 pairs at 3.73 Å. The moments within atomic spheres, whose radii are about 0.4 of each atom's shortest bond and so grow with it, are Ce2 −0.92, Ce1 0.90, Ce3 0.90, Ce4 0.92, Ce6 0.92, Ce5 0.90 μB.", "This is the lowest state found from 17 collinear starts. On the structure relaxed from parallel spins, rougher runs with fewer k-points give the states these energies in meV per Ce, by the share of Ce–Ce pairs that are opposed: half at 3.72 Å, none at 5.18 Å and 2/3 at 5.94 Å, −31; half at 3.72 Å, 2/3 at 5.18 Å and none at 5.94 Å, −31; half at 3.72 Å, none at 5.18 Å and none at 5.94 Å, −30; half at 3.72 Å, 2/3 at 5.18 Å and 2/3 at 5.94 Å, −29; parallel, 0; all at 3.72 Å, none at 5.18 Å and none at 5.94 Å, +33. The order that ends lowest has 1/6 at 3.72 Å, 1/3 at 5.18 Å and 1/3 at 5.94 Å opposed. With each relaxed and with the full k-points, this state lies 38 meV per Ce below parallel spins. The list leaves out further states, from +1.7 up.", "Band gap (PBE+D3): 0.08 eV, direct, at Γ. Both edges belong to the majority spin. The valence bands are as high at a point near k = (0.11, 0, 0.39), to within 0.01 eV. Here k is in the reciprocal axes of the conventional cell."], "on_the_method": {"caveats": ["Its ground state is ferrimagnetic by opposed spins, unequal in size or number, on sites that are all alike in the starting structure."]}}, "run_times": {"this_calculation": ["The learned potential PET-MAD, first guess at the structure, which DFT may not use (42 atoms): 15 s on 4 vCPUs (AMD EPYC).", "PBE+D3 single point, 3 runs (42 atoms): from 72 s (36 k-points, light settings) to 5.7 min (36 k-points, spin-polarised, light settings) on 4 vCPUs, summing to 10 min.", "PBE+D3 single point, 19 runs (spin-polarised): from 83 s (42 atoms, 4×4×4 k-mesh, light settings) to 28 min (42 atoms, 36 k-points, light settings) on 16 vCPUs, summing to 2.8 h.", "PBE+D3 single point, 3 runs (84 atoms, spin-polarised): from 22 min (32 k-points, light settings) to 2.3 h (75 k-points) on 32 vCPUs, summing to 3.5 h.", "PBE+D3 relaxation (42 atoms, 80 k-points, spin-polarised, 8 steps): 11 min on 16 vCPUs (Intel Xeon).", "PBE+D3 relaxation, 2 runs (84 atoms, spin-polarised): 2.1 h (36 k-points, 9 steps) and 8.4 h (3×3×3 k-mesh, 16 steps) on 32 vCPUs.", "PBE+D3 single point, with its SCF unconverged, 3 runs (spin-polarised): from 4.2 min (42 atoms, 36 k-points, light settings) to 2.2 h (84 atoms, 75 k-points) on 16 vCPUs, summing to 2.9 h.", "PBE+D3 relaxation, with its SCF unconverged, 2 runs (84 atoms, spin-polarised): 19 min (3×3×3 k-mesh) and 37 min (36 k-points) on 16 vCPUs (AMD EPYC).", "PBE+D3 single point with band energies, with its SCF unconverged, 2 runs (84 atoms, 75 k-points, spin-polarised): 76 min (bands at 83 k-points) and 2.5 h (bands at 19 k-points) on 16 vCPUs.", "PBE+D3 single point with band energies, 2 runs (84 atoms, 75 k-points, spin-polarised): 4.1 h (bands at 19 k-points) and 5.8 h (bands at 83 k-points) on 16 vCPUs (Intel Xeon).", "s-dftd3, D3 dispersion energies at several volumes (84 atoms): 1 s on 4 vCPUs (AMD EPYC).", "Together these used 777 vCPU-hours."]}}